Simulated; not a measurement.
{"formula": "Y5Ag4In", "space_group": "P4/mmm", "property": "orbital make-up of the electronic states", "method": {"name": "r²SCAN, with Löwdin's projections of the states", "program": "our DFT code", "known_error": "In our tests on 61 crystals, our DFT code and VASP agreed within 0.05 eV on a centre and 1 point on a share nine times in ten, but another choice of orbitals often changes a share by 10 to 60% of itself, and typically moves a centre by 0.1 eV, or by 0.3 for an early metal's d and 0.7 for a metal's p."}, "notes": ["Our DFT code projects the states on free atoms' orbitals, made orthogonal by Löwdin's method, and our own script averages over energy, so counts and shares are approximate.", "A shell's centre is the mean energy of the middle 80% of its filled states, over all its element's atoms, and its marks are the means around their 10% and 90% points. Its count includes its share of the bonds, so a formally empty shell has one too.", "Energies are from the Fermi level, and states are counted down to −12 eV, or −17 for Y 4d, In 5s and In 5p. A shell may have gaps between its marks, so its centre is a mean and needn't be a level. Weight in a distant band can pull a mark far out, and the centre too.", "Densities of states are of both spins, and are converged to about 5%, except beside narrow peaks and in dips. Those at the Fermi level are averaged over about 0.1 eV, so beside a steep edge they take in its tail.", "The rest of the states lies in shells that aren't named, such as most elements' outer s, or in no orbital, as between the atoms. Most metals' empty p shells aren't projected on, so their neighbours' counts and shares take in part of that weight.", "The d shell of Y is wide enough to take in part of the neighbours' states, so its weight in the filled states and at the Fermi level can be too high.", "These states are calculated without spin–orbit coupling, which would split In 5p."], "values": {"filled_shells": {"Y 4d": {"electrons_per_atom": 2.1, "centre_eV": -1.93, "lower_mark_eV": -5.3, "upper_mark_eV": -0.3}, "Ag 4d": {"electrons_per_atom": 9.7, "centre_eV": -5.23, "lower_mark_eV": -5.6, "upper_mark_eV": -4.7}, "In 5s": {"electrons_per_atom": 1.2, "centre_eV": -5.82, "lower_mark_eV": -7.4, "upper_mark_eV": -3.3}, "In 5p": {"electrons_per_atom": 2.4, "centre_eV": -2.07, "lower_mark_eV": -5.1, "upper_mark_eV": -0.6}}, "states_at_the_fermi_level_per_eV_per_atom": 0.67, "mean_states_per_eV_per_atom_in_ranges_from_the_fermi_level": {"−1.5 to 0 eV": 0.6, "−0.3 to 0 eV": 0.63, "0 to 0.3 eV": 0.65, "0 to 1.5 eV": 0.87}, "shares_at_the_fermi_level_percent": {"Y 4d": 68, "In 5p": 6, "Ag 4d": 4, "the rest": 22}, "states_at_the_fermi_level_per_eV_per_atom_of_its_element": {"Y 4d": 0.91, "Ag 4d": 0.063, "In 5s": 0.021, "In 5p": 0.38}}, "structure": {"cell": {"a": 3.639, "c": 18.411}, "sites": [["Y", "1a", 0, 0, 0], ["Y", "2g", 0, 0, 0.1959], ["Y", "2g", 0, 0, 0.3914], ["Ag", "2h", 0.5, 0.5, 0.0973], ["Ag", "2h", 0.5, 0.5, 0.2939], ["In", "1d", 0.5, 0.5, 0.5]], "relaxed_in": "r²SCAN", "starting_structure": "a calculated one from the Alexandria database"}, "ground_state": {"method": "r²SCAN", "program": "our DFT code", "energy_above_hull_meV_per_atom": 7, "magnetic_order": "none"}, "notes_on_the_results": {"notes": ["Within 1.5 eV of the Fermi level the density of states, per eV and atom and averaged over about 0.1 eV, is highest (1.53) at +0.60 eV. It stays above half of that from +0.28 to +0.78 eV. Within 1.5 eV of the Fermi level it is lowest (0.36) at +0.95 eV."]}, "run_times": {"this_property": ["Our DFT code, r²SCAN single point with density of states (10 atoms, 300 k-points, 1,296-point k-mesh for the density of states): 26 s on 16 vCPUs (AMD EPYC)."]}}